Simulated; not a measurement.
{"formula": "Mn3O4", "space_group": "Pbcm", "property": "Bader charges", "method": {"name": "r²SCAN+U (U = 1.7 eV on Mn), with Bader's analysis of the density", "program": "our DFT code", "known_error": "In our tests on over 100 crystals, our DFT code's and VASP's mean charges of an element differed by 0.01 e in the median, and by about 0.3 e at most, in perchlorates, where our DFT code's match a calculation with all the electrons."}, "notes": ["Sites are numbered by element in the order of the structure's list, and are given only where an element's atoms differ by 0.05 e or more.", "A Bader charge is not an oxidation state: in a salt it's usually smaller, and in an alloy it also counts how the atoms share the space.", "Our own script averages the atoms' charges, and gives any maximum of the density on a bond between two like atoms of a non-metal or metalloid to those atoms.", "The remaining notes are on the crystal's structure and ground state.", "The measured crystal that matches it was made under high pressure, and may be only metastable at normal pressure.", "A real form can lie above another if it is made at high pressure or temperature. DFT can also misrank two forms, as r²SCAN puts rutile above anatase, and hcp Co above bcc.", "In our tests on oxides of divalent Mn or Ni, the gap in r²SCAN with a U was mostly too narrow, by up to 1.8 eV.", "r²SCAN+U can choose the wrong magnetic order, or give one to a crystal that really has none."], "structure": {"cell": {"a": 3.026, "b": 9.818, "c": 9.613}, "sites": [["Mn", "4d", 0.1918, 0.1437, 0.25], ["Mn", "8e", 0.2952, 0.6156, 0.5694], ["O", "4c", 0.125, 0.25, 0], ["O", "4d", 0.3049, 0.7989, 0.25], ["O", "8e", 0.2966, 0.5297, 0.1117]], "relaxed_in": "r²SCAN+U (U = 1.7 eV on Mn)", "starting_structure": "a measured one from the Crystallography Open Database"}, "values": {"mean_charges_e": {"Mn": 1.72, "O": -1.29}, "charges_of_unlike_sites_e": {"Mn1": 1.57, "Mn2": 1.79}, "mean_basin_volumes_Å3": {"Mn": 8.5, "O": 11.5}}, "ground_state": {"method": "r²SCAN+U", "program": "our DFT code", "energy_above_hull_meV_per_atom": 42, "magnetic_order": "antiferromagnetic"}, "notes_on_the_results": {"notes": ["The remaining notes are on the crystal's structure and ground state.", "The crystal lies 42 meV per atom above another structure of this formula, a measured one (COD 9001963) in space group I4_1/amd."]}, "run_times": {"this_property": ["Our DFT code, r²SCAN+U single point with Bader charges (56 atoms, 72 k-points, spin-polarised): 1.7 min on 16 vCPUs (AMD EPYC)."]}}